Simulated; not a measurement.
{"formula": "KGdP4O12", "space_group": "P2_1/c", "property": "a calculation that gave no result", "of": {"calculation": "magnetocrystalline anisotropy", "settings": {"functional": "r2SCAN", "self-consistent": true}}, "method": {"name": "magnetocrystalline anisotropy, for the crystal as relaxed in r²SCAN", "program": "dft"}, "notes": ["The remaining notes are on the crystal's structure and ground state.", "The gap in r²SCAN is typically 20 to 30% too narrow, by our tests.", "r²SCAN can choose the wrong magnetic order, or give one to a crystal that really has none."], "caution": "The crystal's structure or ground state is in some doubt; see the notes after the results.", "structure": {"cell": {"a": 10.387, "b": 8.987, "c": 12.766, "beta": 125.55}, "sites": [["K", "4e", 0.2527, 0.0719, 0.0439], ["Gd", "4e", 0.315, 0.7281, 0.8149], ["P", "4e", 0.0186, 0.0223, 0.2689], ["P", "4e", 0.1968, 0.6052, 0.0195], ["P", "4e", 0.3191, 0.1698, 0.3587], ["P", "4e", 0.3865, 0.0956, 0.7401], ["O", "4e", 0.0346, 0.5469, 0.8922], ["O", "4e", 0.0622, 0.5893, 0.7078], ["O", "4e", 0.1417, 0.59, 0.314], ["O", "4e", 0.1482, 0.1532, 0.3319], ["O", "4e", 0.1609, 0.7064, 0.0918], ["O", "4e", 0.2631, 0.0514, 0.5929], ["O", "4e", 0.274, 0.2083, 0.7503], ["O", "4e", 0.3002, 0.6585, 0.9823], ["O", "4e", 0.3635, 0.0308, 0.3235], ["O", "4e", 0.4234, 0.2381, 0.4886], ["O", "4e", 0.4267, 0.5361, 0.3248], ["O", "4e", 0.4814, 0.6821, 0.7441]], "relaxed_in": "r²SCAN", "starting_structure": "a measured one from the Crystallography Open Database"}, "ground_state": {"method": "r²SCAN", "program": "dft", "energy_above_hull_meV_per_atom": 0, "magnetic_order": "ferromagnetic", "kind_of_order_is_decided_in_this_method": false}, "notes_on_the_results": {"notes": ["The anisotropy is not settled, since the spins' response to spin–orbit coupling comes out unstable. An unstable response may be the method's fault, or the calculated collinear order may be no minimum.", "The remaining notes are on the crystal's structure and ground state.", "The magnetic order is undecided, since the lowest states are too close to rank with confidence."]}, "run_times": {"this_calculation": ["r²SCAN single point with force-theorem magnetic anisotropy, stopped by an error, 3 runs (72 atoms, 12 k-points, spin-polarised): 7.9 to 12 min each on 16 vCPUs (Intel Xeon), summing to 29 min."]}}